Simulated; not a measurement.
{"formula": "CaMgCoF6", "space_group": "P-31c", "property": "effective masses", "method": {"name": "r²SCAN+U without spin–orbit coupling or phonons, as the bare bands' conductivity masses, averaged over each edge's carriers at 300 K", "program": "The DFT code and BoltzTraP2 26.3.1"}, "notes": ["A carrier's mass is the harmonic mean over directions.", "The distance to the next band is the least at one k-point, among the states within 0.1 eV of the edge.", "A density-of-states mass is that of one band with both spins which would hold as many carriers.", "The moments are held in their order, which a real crystal may have lost at 300 K. Another order, even of nearly the same energy, can halve or double a heavy mass.", "Values are capped at 50 mₑ. A heavier mass is only rough, and the interpolation's noise can make it far too light.", "These masses can depend strongly on the U, and with the same U two codes differed by a quarter in one of our tests. Real carriers in such a crystal may hop as small polarons, which are left out.", "The remaining notes are on the crystal's structure and ground state.", "In our tests on five chlorides and bromides, the gap in r²SCAN with a U was up to 1.5 eV too narrow. We have tested no fluoride, whose gap may be several eV too narrow.", "r²SCAN+U can choose the wrong magnetic order, or give one to a crystal that really has none."], "caution": "Some of these results are doubtful; see the notes after them.", "structure": {"cell": {"a": 5.242, "c": 9.667}, "sites": [["Ca", "2b", 0, 0, 0], ["Mg", "2c", "1/3", "2/3", 0.25], ["Co", "2d", "2/3", "1/3", 0.25], ["F", "12i", 0.0085, 0.3553, 0.1389]], "relaxed_in": "r²SCAN+U (U = 2.3 eV on Co)", "starting_structure": "a calculated one from the Alexandria database"}, "values": {"electron_mass_mₑ": "over 50", "electron_masses_by_direction_mₑ": {"in the ab plane": "over 50", "along c": "over 50"}, "electron_density_of_states_mass_mₑ": 30, "effective_density_of_conduction_states_at_300_K_per_cm3": 4.2e+21, "conduction_bottom_at": "Γ", "distance_to_the_next_conduction_band_of_its_spin_eV": 0.0, "distance_to_the_conduction_bottom_of_the_other_spin_eV": 1.01, "hole_mass_mₑ": "over 50", "hole_masses_by_direction_mₑ": {"in the ab plane": "over 50", "along c": "over 50"}, "hole_density_of_states_mass_mₑ": 29, "effective_density_of_valence_states_at_300_K_per_cm3": 3.9e+21, "valence_top_at": "M", "distance_to_the_next_valence_band_of_its_spin_eV": 0.0, "distance_to_the_valence_top_of_the_other_spin_eV": 0.87}, "ground_state": {"method": "r²SCAN+U", "program": "dft", "energy_above_hull_meV_per_atom": 26, "magnetic_order": "ferromagnetic", "kind_of_order_is_decided_in_this_method": false}, "notes_on_the_results": {"notes": ["Electrons, whose edge lies at Γ: 690 mₑ in the ab plane and 290 along c, with a harmonic mean of 470. Their density-of-states mass, that of one band with both spins which would hold as many carriers as all their valleys do, is 30.3 mₑ. At the edge's own wavevector, the next band of its spin lies 0.02 eV higher. Among the states within 0.1 eV of the edge, that vertical distance falls to zero. The other spin's edge lies about 1.01 eV higher.", "Holes, whose edge lies at M: 91 mₑ in the ab plane and 130 along c, with a harmonic mean of 100. Their density-of-states mass, that of one band with both spins which would hold as many carriers as all their valleys do, is 28.8 mₑ. At the edge's own wavevector, the next band of its spin lies 0.03 eV lower. Among the states within 0.1 eV of the edge, that vertical distance falls to zero. The other spin's edge lies about 0.87 eV lower.", "The interpolation failed our checks on a uniform k-mesh of 320 points, so these masses are from one of 726, with any finer points near the band edges.", "A check of the slopes at some points suggests that the interpolation makes the holes about 9% too heavy.", "The remaining notes are on the crystal's structure and ground state.", "The magnetic order is undecided, since the lowest states are too close to rank with confidence."], "on_the_method": {"known_error": "We have no test on magnets or on bands as narrow as its electrons' and holes', whose masses depend strongly on the functional and the U, and whose real carriers often hop as small polarons."}}, "run_times": {"this_property": ["r²SCAN+U single point with band energies, 8 runs (18 atoms, 196 k-points, spin-polarised): from 15 s (bands at 40 k-points) to 60 s (bands at 320 k-points) on 16 vCPUs (AMD EPYC), summing to 5.0 min.", "BoltzTraP2, band interpolation and Boltzmann transport, 2 runs (18 atoms, 6 bands): 4 s (87 irreducible k-points) and 5 s (40 irreducible k-points) on 4 vCPUs (Intel Xeon).", "Together these used 81 vCPU-minutes."]}}